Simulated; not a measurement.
{"formula": "CuInS2", "space_group": "I-42d", "property": "relaxed structure and ground state", "method": {"name": "r²SCAN", "program": "ABINIT 10.8.3", "in_general": "The crystal is relaxed with density functional theory in ABINIT, a plane-wave PAW code, using r²SCAN, a meta-GGA functional, with spin. DFT starts from a learned potential's guess (PET-MAD or PET-OMat) where that lies near the starting structure, and from the starting structure too where the guess goes far. A few collinear magnetic orders are tried wherever a moment survives, and the relaxation keeps the starting symmetry unless such an order lowers it. All this is at 0 K, for perfectly ordered crystals, without zero-point energy, spin–orbit coupling, a Hubbard U or long-range dispersion forces. ABINIT's PAW files are the JTH set, which was made with PBE."}, "structure": {"cell": {"a": 5.526, "c": 11.133}, "sites": [["Cu", "4a", 0, 0, 0], ["In", "4b", 0, 0, 0.5], ["S", "8d", 0.2219, 0.25, 0.125]], "relaxed_in": "r²SCAN", "starting_structure": "a measured one from the Crystallography Open Database", "before_relaxation": {"space_group": "I-42d", "cell": {"a": 5.523, "c": 11.12}, "sites": [["Cu", "4a", 0, 0, 0], ["In", "4b", 0, 0, 0.5], ["S", "8d", 0.214, 0.25, 0.125]]}}, "values": {"volume_Å3_per_atom": 21.25, "density_g_per_cm3": 4.74, "formation_energy_eV_per_atom": -0.642, "band_gap_eV": 0.32, "least_direct_gap_eV": 0.32, "magnetic_order": "none"}, "measured": ["Measured at an unlisted temperature: a = 5.523 Å and c = 11.120 Å (Brandt et al., Solid State Communications, 1973; COD 9009929). The relaxed volume is 0.2% larger. In the measured cell, the relaxed fractional coordinates put every atom within 0.05 Å of its measured place."], "notes_on_the_results": {"notes": ["Relaxed CuInS₂: space group I-42d, 8 atoms in the primitive cell, 21.25 Å³ per atom, 4.74 g/cm³", "Neighbours: Cu has 4 S at 2.31 Å [CuS₄ tetrahedron]. In has 4 S at 2.49 Å [InS₄ tetrahedron]. S has 2 Cu at 2.31 Å and 2 In at 2.49 Å. The shortest Cu–In distance is 3.91 Å, Cu–Cu 3.92 Å and In–In 3.92 Å.", "Formation energy: −0.642 eV per atom, from fcc Cu (space group Fm-3m), fcc In (space group Fm-3m) and orthorhombic S₈ (space group Fddd).", "Magnetism: no moments survive from a start with parallel spins.", "Band gap (r²SCAN): 0.32 eV, direct, at Γ."]}, "run_times": {"this_calculation": ["ABINIT, r²SCAN single point, 3 runs (8 atoms): from 2.7 min (128 k-points) to 3.7 min (32 k-points, spin-polarised, light settings) on 16 vCPUs (AMD EPYC), summing to 9.0 min.", "The learned potential PET-OMat, finite-difference Hessian to precondition DFT's relaxation (8 atoms): 11 s on 4 vCPUs (AMD EPYC).", "ABINIT, r²SCAN relaxation (8 atoms, 75 k-points, 3 steps): 6.2 min on 16 vCPUs (AMD EPYC).", "ABINIT, r²SCAN single point with band energies (8 atoms, 147 k-points, bands at 93 k-points): 4.3 min on 16 vCPUs (AMD EPYC).", "Together these used 5.2 vCPU-hours."]}}